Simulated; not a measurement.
{"formula": "SrCN2", "space_group": "Pnma", "property": "point defect", "of": {"defect": "N vacancy", "site": ["N", "4c", 0.4234, 0.25, 0.3151]}, "method": {"name": "DD-RSH-CAM supercell at one k-point, with the atoms held where r²SCAN left them after a search in PBEsol, and corrected for its size", "program": "VASP 6.6.1, with our DFT code for the band gap and the permittivities, and pydefect 0.10.1 for the correction", "known_error": "Seven anion vacancies' levels were 0.2 eV from measured ones on average."}, "notes": ["Each charge's spin was chosen at a k-point that splits degenerate levels, and in PBEsol unless another came close there, so a higher one may be the true one.", "The remaining notes are on the crystal's structure and ground state.", "The gap in r²SCAN is typically 20 to 30% too narrow, by our tests."], "caution": "Some of these results are doubtful; see the notes after them.", "structure": {"cell": {"a": 12.448, "b": 3.966, "c": 5.401}, "sites": [["Sr", "4c", 0.1308, 0.25, 0.1131], ["C", "4c", 0.377, 0.25, 0.1143], ["N", "4c", 0.3274, 0.25, 0.9168], ["N", "4c", 0.4234, 0.25, 0.3151]], "relaxed_in": "r²SCAN", "starting_structure": "a calculated one from the Materials Project"}, "values": {"host_band_gap_eV": 6.4, "stable_charges": [1, 0, -1], "transition_levels": [{"charges": "+1/0", "above_valence_band_eV": 4.92, "below_conduction_band_eV": 1.48}, {"charges": "0/-1", "above_valence_band_eV": 5.77, "below_conduction_band_eV": 0.63}]}, "ground_state": {"method": "r²SCAN", "program": "our DFT code", "energy_above_hull_meV_per_atom": 0, "magnetic_order": "none"}, "notes_on_the_results": {"notes": ["Charges from +3 to −3 were calculated, in a supercell of 64 atoms whose images lie 9.6 Å apart. There, at one mean-value k-point, away from Γ, VASP relaxed 15 defect structures with PBEsol, and then, with r²SCAN, the best at each charge that the defect held. A relaxation stops, often at its first step in the second functional, once it is predicted to gain under 4 meV more in the first or 8 meV in the second, and that gain is counted. One that runs out of steps may have up to 50 meV left. The size correction (after Kumagai and Oba) uses a static permittivity of 6.3 to 8.7 by axis. Of two sites it is on the one that is lowest at a charge of +3, by 0.06 eV in PBEsol. Its other charges were started only there, and on another site its levels may differ.", "VASP then ran DD-RSH-CAM on five of the defect's structures and on the perfect cell, with the atoms held. Those are the states that were stable in r²SCAN or might become so, and the hybrid hasn't tested any other charge. The valence-band top is the perfect cell's highest level, moved by r²SCAN's step from its k-point to the true top, and the gap of 6.4 eV is DD-RSH-CAM's by our DFT code. DD-RSH-CAM's share of exact exchange falls from 100% at short range to 33% at long range, which is the inverse of the crystal's electronic permittivity, and is half way between at 0.4 Å.", "As the Fermi level rises through the gap, the defect's charge goes from +1 to 0, then −1. (+1/0) lies 4.92 eV above the valence-band top and 1.48 eV below the conduction-band bottom. (0/−1) lies 5.77 eV above the valence-band top and 0.63 eV below the conduction-band bottom.", "Counting from the valence-band top, the study from r²SCAN's energies, in HSE06's gap of 4.8 eV, has (+1/0) at 3.58 eV; (0/−1) at 4.45 eV. That puts (+1/0) 1.26 eV and (0/−1) 0.38 eV below HSE06's conduction-band bottom.", "At a charge of +1, its nearest C (at first 1.23 Å away) moves about 0.4 Å inwards. At a charge of 0, with one unpaired electron and 73% of the atoms' spin on one N and one C, its nearest C (at first 1.23 Å away) moves about 0.35 Å inwards. At a charge of −1, with two unpaired electrons and 68% of the atoms' spin on one N and one C, its nearest C (at first 1.23 Å away) moves about 0.3 Å inwards.", "At a charge of +1, DD-RSH-CAM leaves a force of 1.5 eV/Å, net of any in the perfect cell, on an atom, so that state might gain up to some tenths of an eV by relaxing.", "In r²SCAN another spin lay about as low at a charge of −1. The hybrid wasn't run with that spin, so such a charge may be more stable than it seems here.", "In the study in r²SCAN, the last electron at a charge of −1 is bound hardly more deeply, if at all, than one that traps itself in the perfect crystal, which gains 0.48 eV with its self-interaction avoided. So it may belong or pass to the host, and that charge may not be stable."]}, "run_times": {"this_property": ["Our DFT code, r²SCAN DFPT permittivity and Born charges with their ground state (16 atoms, 40 k-points, further k-points of its own for the field's response): 11 s on 16 vCPUs (AMD EPYC).", "Our DFT code, RPA@r²SCAN dielectric matrix at one q-point with its ground state (16 atoms, 4 k-points, 1,112 empty bands, 150 eV screening cutoff): 50 s on 16 vCPUs (Intel Xeon).", "Our DFT code, DD-RSH-CAM single point (16 atoms, 30 k-points): 90 s on 16 vCPUs (Intel Xeon).", "Our DFT code, DD-RSH-CAM's screened stand-in single point with band energies (16 atoms, 30 k-points, bands at 4 k-points): 71 s on 16 vCPUs (Intel Xeon).", "Our DFT code, r²SCAN single point (16 atoms, 40 k-points): 4 s on 4 vCPUs (Intel Xeon 6975P-C).", "Our DFT code, HSE06 single point with band energies (16 atoms, 30 k-points, bands at 4 k-points): 36 s on 16 vCPUs (AMD EPYC).", "Our DFT code, r²SCAN single point with band energies (16 atoms, 72 k-points, bands at 4 k-points): 8 s on 4 vCPUs (AMD EPYC 9R45).", "Our DFT code, r²SCAN DFPT Γ-point phonons, permittivity and Born charges with their ground state (16 atoms, 40 k-points, further k-points of its own for the field's response): 26 s on 16 vCPUs (AMD EPYC).", "pydefect, finite-size charge corrections, 21 runs: 2 to 4 s each on 4 vCPUs, summing to 49 s.", "Its runs, timed or not, include those on the perfect crystal, and the semilocal search for the defect's structures."]}}